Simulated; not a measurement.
{"formula": "Rh5IrS8", "space_group": "F-43m", "property": "relaxed structure and formation energy", "method": {"name": "r²SCAN", "program": "dft", "known_error": "On compounds other than oxides and halides in our tests, it missed measured formation enthalpies by 0.06 eV per atom and volumes by 1.6% on average. Its competing phases and elements may have used any of our builds. Put on one zero, their energies agreed within 0.13 meV per atom in nine of ten, but about one magnetic run in fifty ended in another state."}, "notes": ["A learned potential took the relaxation's first steps, and DFT finished it. No distortion of lower symmetry was looked for, except any that an order of spins or orbitals brings, so the crystal may be unstable against one.", "The values with spin–orbit coupling rest on a further run, with no atom moved. All the others leave it out.", "The hull is built from a list of measured and predicted phases of these elements, in the same method. Most of those were relaxed by a learned potential and then loosely by DFT, which in a few left the potential's cell as it was.", "In our tests the cohesive energies of 22 transition metals missed by 0.4 eV per atom on average, and a compound carries its elements' errors in proportion.", "The states at the Fermi level are averaged over about 0.1 eV.", "A label such as Rh1 counts that element's sites, in the structure's order.", "The formation energy is relative to fcc Rh, fcc Ir and orthorhombic S₈.", "Our list of phases has no other structure of this formula, so none was compared."], "structure": {"cell": {"a": 9.799}, "sites": [["Rh", "4a", 0, 0, 0], ["Rh", "16e", 0.6252, 0.6252, 0.6252], ["Ir", "4c", 0.25, 0.25, 0.25], ["S", "16e", 0.3823, 0.3823, 0.3823], ["S", "16e", 0.8668, 0.8668, 0.8668]], "relaxed_in": "r²SCAN", "before_relaxation": {"source": "a calculated one from the Alexandria database", "space_group": "F-43m", "cell": {"a": 9.86}, "sites": [["Rh", "4a", 0, 0, 0], ["Rh", "16e", 0.6254, 0.6254, 0.6254], ["Ir", "4c", 0.25, 0.25, 0.25], ["S", "16e", 0.3824, 0.3824, 0.3824], ["S", "16e", 0.8667, 0.8667, 0.8667]]}}, "values": {"formation_energy_eV_per_atom": -0.512, "energy_above_hull_meV_per_atom": 85, "cohesive_energy_eV_per_atom": 4.65, "band_gap_eV": 0.0, "states_at_fermi_level_per_eV_per_atom": 0.41, "unenhanced_sommerfeld_coefficient_mJ_per_K2_per_mol_of_atoms": 0.97, "density_g_per_cm3": 6.8, "volume_Å3_per_atom": 16.8, "magnetic_order": "none", "formation_energy_with_spin_orbit_eV_per_atom": -0.512, "band_gap_with_spin_orbit_eV": 0.0, "states_at_fermi_level_with_spin_orbit_per_eV_per_atom": 0.47, "dimensions_of_bonding": 3, "is_polar": false, "nearest_neighbours_Å": {"Ir–S": 2.25, "Rh–S": 2.26}, "neighbours": {"Rh1": "4 S at 2.26 Å [RhS₄ tetrahedron]", "Rh2": "6 S (3 at 2.37 and 3 at 2.38 Å) [RhS₆ octahedron, angles 86 to 94°]", "Ir": "4 S at 2.25 Å [IrS₄ tetrahedron]", "S1": "1 Ir at 2.25 Å and 3 Rh at 2.38 Å", "S2": "4 Rh (1 at 2.26 and 3 at 2.37 Å)"}, "shortest_distances_of_other_pairs_Å": {"Rh–Rh": 3.46}, "lowest_mixture_of_other_formulas": [{"formula": "Rh3S4", "space_group": "C2/m", "share_of_atoms": 0.7, "formation_energy_eV_per_atom": -0.619, "structure_is_from": "the Materials Project"}, {"formula": "RhIrS3", "space_group": "R-3", "share_of_atoms": 0.286, "formation_energy_eV_per_atom": -0.572, "structure_is_from": "our own calculations"}, {"formula": "Ir", "share_of_atoms": 0.014}], "energy_above_that_mixture_meV_per_atom": 85}, "notes_on_the_results": {"notes": ["Through its 4 S, Rh1 shares corners with 12 Rh (Rh–S–Rh 123°). Through its 6 S, Rh2 shares edges with 6 Rh, and corners with 3 Rh (Rh–S–Rh 123°) and 3 Ir. Through its 4 S, Ir shares corners with 12 Rh.", "No lower state came from starting with parallel or opposed spins."]}, "run_times": {"relaxation_and_ground_state": ["The learned potential PET-MAD, first guess at the structure, which DFT may not use (14 atoms): 11 s on 4 vCPUs (Intel Xeon).", "r²SCAN single point, 7 runs (14 atoms): from 9 s (5×5×5 k-mesh, light settings) to 26 s (4×4×4 k-mesh, spin-polarised) on 4 vCPUs (Intel Xeon), summing to 2.0 min.", "r²SCAN single point, 2 runs (28 atoms, 108 k-points, spin-polarised, light settings): 18 to 26 s each on 16 vCPUs.", "r²SCAN relaxation (14 atoms, 6×6×6 k-mesh, 5 steps): 10 s on 16 vCPUs (Intel Xeon).", "r²SCAN single point with band energies (14 atoms, 6×6×6 k-mesh, bands at 45 k-points): 45 s on 4 vCPUs (Intel Xeon).", "r²SCAN single point with density of states (14 atoms, 5×5×5 k-mesh, 10×10×10 k-mesh for the density of states): 43 s on 4 vCPUs (Intel Xeon).", "r²SCAN+SOC single point with density of states (14 atoms, 5×5×5 k-mesh, 10×10×10 k-mesh for the density of states): 68 s on 16 vCPUs (Intel Xeon).", "Together these used 47 vCPU-minutes."]}}